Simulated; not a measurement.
{"formula": "Zr6FeP2", "space_group": "P-62m", "property": "magnetic moments under pressure", "method": {"name": "r²SCAN, from cells of slightly less and more volume with the shape and atoms relaxed, at 0 K", "program": "dft", "known_error": "In our tests of r²SCAN on three strongly magnetic metals, the net moment's fall with pressure was within 12% of the measured one in two of them, but three times too small in YFe₂, and in 29 crystals whose d ln m/d ln V was 1 or more, another meta-GGA found no magnetic order in half, and typically differed by a factor of two in the rest."}, "notes": ["The remaining notes are on the crystal's structure and ground state.", "r²SCAN puts the magnetic metals Cr, Fe and Co too low in energy beside many of their compounds, so one that has been made can seem unstable, most of all where that element is among its competing phases.", "r²SCAN can give a metal moments that are too large, or that the real one lacks, and can choose the wrong order."], "values": {"log_moment_slope_with_log_volume": 3.35, "hydrostatic_bulk_modulus_GPa": 123}, "structure": {"cell": {"a": 7.329, "c": 3.626}, "sites": [["Zr", "3f", 0.4191, 0, 0], ["Zr", "3g", 0.7501, 0, 0.5], ["Fe", "1a", 0, 0, 0], ["P", "2d", "1/3", "2/3", 0.5]], "relaxed_in": "r²SCAN", "starting_structure": "a calculated one from the Alexandria database"}, "ground_state": {"method": "r²SCAN", "program": "dft", "energy_above_hull_meV_per_atom": 88, "magnetic_order": "antiferromagnetic"}, "notes_on_the_results": {"notes": ["With 2% less and more volume (steps of 0.02 in ln V), and the shape and atoms relaxed, in the same magnetic order, the pressure changes by +2.56 and −2.38 GPa, which is a bulk modulus of 123 GPa. Each 1% of volume changes a by 0.27% and c by 0.47%.", "The integral of the spin density's size, which is 0.29 μB per atom, changes by −7.00% when squeezed and by +6.41% when stretched, so d ln m/d ln V is 3.35."]}, "run_times": {"this_property": ["r²SCAN relaxation in a fixed cell, 8 runs (18 atoms, 264 k-points, spin-polarised): from 96 s to 2.3 min (both of those: 3 steps) on 16 vCPUs, summing to 15 min."]}}